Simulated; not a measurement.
{"formula": "CuAlOTe", "space_group": "P4/nmm", "property": "orbital make-up of the electronic states", "method": {"name": "r²SCAN, with Löwdin's projections of the states", "program": "our DFT code", "known_error": "In our tests on 61 crystals, our DFT code and VASP agreed within 0.05 eV on a centre and 1 point on a share nine times in ten, but another choice of orbitals often changes a share by 10 to 60% of itself, and typically moves a centre by 0.1 eV, or by 0.3 for an early metal's d and 0.7 for a metal's p."}, "notes": ["Our DFT code projects the states on free atoms' orbitals, made orthogonal by Löwdin's method, and our own script averages over energy, so counts and shares are approximate.", "A shell's centre is the mean energy of the middle 80% of its filled states, over all its element's atoms, and its marks are the means around their 10% and 90% points. Its count includes its share of the bonds, so a formally empty shell has one too.", "What a shell has below the lowest energy that is counted, as in the 2s bands of N, O and F, is left out, so its count can be short.", "Energies are from the Fermi level, and states are counted down to −12 eV, or −17 for Te 5s. A shell may have gaps between its marks, so its centre is a mean and needn't be a level. Weight in a distant band can pull a mark far out, and the centre too.", "Densities of states are of both spins, and are converged to about 5%, except beside narrow peaks and in dips. Those at the Fermi level are averaged over about 0.1 eV, so beside a steep edge they take in its tail.", "The rest of the states lies in shells that aren't named, such as most elements' outer s, or in no orbital, as between the atoms. Most metals' empty p shells aren't projected on, so their neighbours' counts and shares take in part of that weight.", "These states are calculated without spin–orbit coupling, which would split Te 5p."], "values": {"filled_shells": {"Cu 3d": {"electrons_per_atom": 9.7, "centre_eV": -3.45, "lower_mark_eV": -4.8, "upper_mark_eV": -2.1}, "Al 3p": {"electrons_per_atom": 0.9, "centre_eV": -5.39, "lower_mark_eV": -9.3, "upper_mark_eV": -0.6}, "O 2p": {"electrons_per_atom": 5.1, "centre_eV": -7.21, "lower_mark_eV": -9.8, "upper_mark_eV": -5.1}, "Te 5s": {"electrons_per_atom": 1.8, "centre_eV": -11.97, "lower_mark_eV": -13.2, "upper_mark_eV": -6.2}, "Te 5p": {"electrons_per_atom": 4.4, "centre_eV": -3.74, "lower_mark_eV": -6.4, "upper_mark_eV": -0.9}}, "states_at_the_fermi_level_per_eV_per_atom": 0.23, "mean_states_per_eV_per_atom_in_ranges_from_the_fermi_level": {"−1.5 to 0 eV": 0.27, "−0.3 to 0 eV": 0.25, "0 to 0.3 eV": 0.23, "0 to 1.5 eV": 0.25}, "shares_at_the_fermi_level_percent": {"Te 5p": 52, "Al 3p": 12, "Cu 3d": 11, "O 2p": 3, "Te 5s": 1, "the rest": 22}, "states_at_the_fermi_level_per_eV_per_atom_of_its_element": {"Cu 3d": 0.098, "Al 3p": 0.11, "O 2p": 0.027, "Te 5s": 0.013, "Te 5p": 0.48}}, "structure": {"origin_choice": 2, "cell": {"a": 3.589, "c": 9.859}, "sites": [["Cu", "2a", 0.75, 0.25, 0], ["Al", "2c", 0.25, 0.25, 0.4225], ["O", "2b", 0.75, 0.25, 0.5], ["Te", "2c", 0.25, 0.25, 0.8072]], "relaxed_in": "r²SCAN", "starting_structure": "a calculated one from the Open Quantum Materials Database"}, "ground_state": {"method": "r²SCAN", "program": "our DFT code", "energy_above_hull_meV_per_atom": 461, "magnetic_order": "antiferromagnetic", "kind_of_order_is_decided_in_this_method": false}, "notes_on_the_results": {"notes": ["Within 1.5 eV of the Fermi level the density of states, per eV and atom and averaged over about 0.1 eV, is highest (0.36) at +0.80 eV. Within 1.5 eV of the Fermi level it is lowest (0.13) at the upper end of that range.", "The remaining notes are on the crystal's structure and ground state.", "The magnetic order is undecided, since the lowest states are too close to rank with confidence. Each spin is spread over several atoms or lies between them. The spin density's absolute value adds up to 0.52 μB per formula unit, and the moments within atomic spheres, without their signs, to 0.10. The state that counts as parallel spins has a net moment of 0.46 μB per formula unit. DFT often gives a metal weak moments that the real one lacks, so this one's may not be real."]}, "run_times": {"this_property": ["Our DFT code, r²SCAN single point with density of states (16 atoms, 300 k-points, 1,296-point k-mesh for the density of states, spin-polarised): 5.1 min on 4 vCPUs (Intel Xeon)."]}}